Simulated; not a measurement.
{"material": "amorphous SiO₂/largely crystalline HfO₂ with an oxide layer of 75% Dy and 25% Nb", "family": "dipole layers between amorphous silica and largely crystalline hafnia", "design": {"dopant": "Dy", "codopant": "Nb", "share": 25}, "added_cations_1e14_per_cm2": {"Dy": 5.44, "Nb": 1.81}, "method": "Learned potentials made this structure. NEP89 quenched the two films, and PET-MAD relaxed them, and then, with every mass set to 25 u, melted the middle of the stack at 5000 K, held it at 3200 K for 4.5 ps, cooled it to 1400 K in 9 ps and then to 100 K, and relaxed it. r²SCAN in our DFT code at 500 eV (PAW, Γ point, dipole correction) then relaxed it for up to 12 steps, towards 0.12 eV/Å. Atoms tagged 0 stayed where the potentials put them, and those tagged 2 moved as one body. The undoped stacks' and crystalline oxides' values were calculated beforehand in our DFT code, with the same PAW files. A threshold shift is the vacuum step of a blank, which is the same stack with a layer of HfO₂, less this stack's. The learned potential is poor for open 4f shells, so it melted Y in place of Dy, and only the DFT relaxation tells the two apart. There Dy is trivalent, with its 4f electrons held in the core, so their levels are left out of the gap.", "check_against_measurements": {"summary": "This method missed its check against measured shifts twice. At first, against the stack with no layer, only three of La, Al, Y, Mg and Sc had the right sign, where four were asked. The blank was brought in after that, and Ti, Ta, Sr and three lanthanides were tried, the last with Y standing in for them in the melt. Differences between layers were then 0.32 V off (root mean square), where 0.25 was allowed and predicting no change gives 0.44. Against the blank, ten of the 11 shifts were too negative, and two of the three measured as positive weren't reproduced. The most negative shift was about twice the largest reported for it, and for the four new elements with negative measured shifts, differences were no better than predicting none. So the check supports a large change's direction, and not its size. Most measured doses are unknown, and two values are inferred from abstracts. The other elements, and the gap, thickness and energy, are unchecked.", "properties": {"threshold shift": {"bar": "missed, with differences between layers 0.32 V off, where 0.25 was allowed and predicting no change gives 0.44, and two of three measured positive shifts not reproduced", "least_change_taken_as_resolved": "0.75 V"}}}, "limits": "There is no silicon channel, gate metal or fixed charge, and the layer was put at the interface by hand. The potentials have no explicit long-range electrostatics. PET-MAD's energies favour large dipoles more than r²SCAN's do, so it probably exaggerates differences between layers. The slab's free faces can set its gap. The melt's height is fixed by an assumed volume for each oxide, which the added thickness mostly repeats.", "caution": "Some of these results are doubtful; see the notes after them.", "zero_of_the_shifts": "The blank only adds HfO₂ to HfO₂, which should shift nothing, yet its vacuum step lies 0.26 ± 0.05 V from that of the stack with no layer, for an unknown cause. So the zero of these shifts is unsure by about that much, and those from the blank were mostly more negative than the measured ones.", "cells": 128, "threshold_shift_V": {"mean": -0.32, "standard_error": 0.066}, "added_thickness_angstrom": {"mean": 2.732, "standard_error": 0.024}, "slab_gap_r2SCAN_plus_HSE06_opening_eV": {"mean": 4.589, "standard_error": 0.048}, "energy_per_cation_from_crystalline_oxide_eV": {"mean": -0.075, "standard_error": 0.029}, "single_cells_shifts_V": [-0.02, -1.04, -1.5, -0.91, 0.58, -0.18, -2.01, -2.6, -0.41, -1.28, -0.62, -0.06, 0.13, -0.48, -0.64, -0.63, -0.23, -0.54, 0.95, 1.17, -1.67, 0.25, 0.64, -0.1, -0.41, 0.41, -0.55, -0.07, -1.06, 0.4, 1.12, -1.65, -1.37, -1.47, 0.83, -1.21, -0.79, 0.52, -0.99, -0.05, -0.54, 0.07, -1.39, -0.39, -0.68, 0.65, 0.01, 1.31, 0.89, -0.83, 0.77, -0.91, 0.27, 0.47, 0.12, 1.02, -1.15, -0.56, 0.12, -1.02, 0.02, -0.77, -0.64, -0.88, -0.41, 0.36, 0.67, -0.92, -0.63, 0.08, -0.38, 1.18, -0.01, 1.13, -0.35, -0.69, -0.32, -1.69, -0.99, -0.45, -1.18, -0.55, -0.4, -0.52, 0.1, 0.47, -0.69, -0.97, 1.23, -0.4, 0.42, -0.26, 0.19, -0.24, -0.43, 0.35, -0.57, 0.4, -0.54, -0.4, 0.11, -1.18, 0.22, -0.74, 0.83, -0.8, -0.66, 0.45, -0.03, -0.25, -0.84, -0.2, -0.27, -0.89, -0.54, -1.94, -0.64, -0.13, -0.51, -0.26, -0.17, -1.41, -0.43, -1.57, -0.9, -0.03, 0.53, 0.26], "report": "Means over 128 cells, each ± its standard error. Learned potentials melted, quenched and relaxed them, and r²SCAN relaxed their middles further.\nThreshold shift from the blank: −0.32 ± 0.07 V. Single cells scatter by 0.75 V, with quartiles of −0.80, −0.40 and +0.15 V.\nThat is a dipole of −0.12 ± 0.02 D for each added cation, counted positive where the hafnia's side is positive.\nFrom the stack with no layer, the shift would be −0.06 ± 0.07 V. The check against measurements didn't settle which zero is better.\nFormal ionic charges on the same atoms, with no electronic screening, would give −0.25 ± 0.31 V from the blank.\nIn 4 of the cells, HSE06 at fixed atoms moves the shift by −0.03 ± 0.02 V. That isn't included.\nMeasured with Dy alone, in other stacks: about −0.25 V from a 1 nm cap, of which an unknown share reached the interface (Van Elshocht et al., Journal of Vacuum Science and Technology B 27, 209, 2009).\nNo measured shift was compared for Nb.\nDy: effective coordination number 5.3, with Dy–O bonds of 2.26 Å. Of its oxygens, 40% also bind Si and 55% Hf. Its depths have a standard deviation of 2.0 Å.\nNb: effective coordination number 4.6, with Nb–O bonds of 1.92 Å. Of its oxygens, 23% also bind Si and 52% Hf. Its depths have a standard deviation of 1.5 Å.\nAgainst the stack with no layer, Si–O–Si bridges change by −1.8 ± 0.2 a cell, and oxygens on just one Si by +3.7 ± 0.4. Against the blank, whose HfO₂ itself opens about two bridges, they change by +0.3 ± 0.2 and −0.4 ± 0.3.\nThickness added to the stack with no layer: +2.73 ± 0.02 Å. The melt was held 2.83 Å taller, by an assumed 39.0 Å³ for each added cation with its oxygen, so this thickness mostly repeats an input.\nGap of the whole slab: 4.59 ± 0.05 eV, against 5.09 in the blank. It is r²SCAN's mean of 3.50 eV, plus the 1.09 eV that HSE06 adds in 4 of the cells.\nIn r²SCAN the highest filled state lies 95% on O, with 33% in the two unmelted outer layers. In r²SCAN the lowest empty state lies 54% on Nb, 34% on O, 8% on Hf, with 5% in the two unmelted outer layers. A state's shares are as our DFT code divides it among the atoms, and another division would give other shares.\nEnergy to take in a cation from Dy₂O₃ (space group 206, relaxed in r²SCAN in VASP) and Nb₂O₅ (space group 15, relaxed in r²SCAN in VASP): −0.08 ± 0.03 eV. It includes what the fast quench leaves in the glass.\nThe learned potential is poor for open 4f shells, so it melted Y in place of Dy, and only the DFT relaxation tells the two apart. There Dy is trivalent, with its 4f electrons held in the core, so their levels are left out of the gap.\nr²SCAN's root mean square force on the melted atoms was 0.17 eV/Å before it relaxed them. The largest force left in a cell has a median of 0.10 eV/Å, and is at most 3.95.", "notes_on_the_results": {"known_limit": "Where our DFT code holds a lanthanide's 4f shell in the core, it uses pslibrary's PAW files with an added f projector. That projector was set by agreement with VASP, so a repeat in VASP isn't wholly independent. "}, "run_times": ["melt and quench of 2 cells with the learned potential PET-MAD, 64 runs (166 atoms): 2,020 to 5,031 s each on 4 vCPUs (AMD EPYC, Intel Xeon).", "r²SCAN relaxation in our DFT code, 128 runs (166 atoms): 117 to 952 s each on 16 vCPUs (AMD EPYC, Intel Xeon).", "HSE06 single point in our DFT code, 4 runs (166 atoms): 514 to 1,185 s each on 16 vCPUs (AMD EPYC, Intel Xeon)."]}